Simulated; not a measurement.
{"formula": "PrNi2As2", "space_group": "P4/nmm", "property": "Bader charges", "method": {"name": "r²SCAN, with Bader's analysis of the density", "program": "our DFT code", "known_error": "In our tests on ten compounds of lanthanides with 4f in the core, our DFT code's charge on the lanthanide was 0.03 to 0.08 e higher than VASP's, and no other element's differed by more."}, "notes": ["Sites are numbered by element in the order of the structure's list, and are given only where an element's atoms differ by 0.05 e or more.", "A Bader charge is not an oxidation state: in a salt it's usually smaller, and in an alloy it also counts how the atoms share the space.", "Our own script averages the atoms' charges, and gives any maximum of the density on a bond between two like atoms of a non-metal or metalloid to those atoms.", "Electrons between the atoms, as in an electride, count as an atom's unless the density has a maximum there.", "The remaining notes are on the crystal's structure and ground state.", "Pr is calculated as trivalent, with its 4f electrons held in the core, so their moment and levels are left out. Its PAW file is pslibrary's, regenerated with an added f projector that was set by agreement with VASP."], "caution": "The crystal's structure or ground state is in some doubt; see the notes after the results.", "structure": {"origin_choice": 2, "cell": {"a": 4.216, "c": 9.408}, "sites": [["Pr", "2c", 0.25, 0.25, 0.2474], ["Ni", "2a", 0.75, 0.25, 0], ["Ni", "2c", 0.25, 0.25, 0.6162], ["As", "2b", 0.75, 0.25, 0.5], ["As", "2c", 0.25, 0.25, 0.8721]], "relaxed_in": "r²SCAN", "starting_structure": "a calculated one from the Materials Project"}, "values": {"mean_charges_e": {"Pr": 1.6, "Ni": -0.15, "As": -0.65}, "charges_of_unlike_sites_e": {"Ni1": -0.12, "Ni2": -0.19, "As1": -0.49, "As2": -0.8}, "mean_basin_volumes_Å3": {"Pr": 19.2, "Ni": 13.1, "As": 19.1}}, "ground_state": {"method": "r²SCAN", "program": "our DFT code", "energy_above_hull_meV_per_atom": 0, "magnetic_order_without_4f_moments": "none"}, "notes_on_the_results": {"notes": ["The remaining notes are on the crystal's structure and ground state.", "Learned potentials relaxed some other structures of this formula and put them higher, and DFT didn't calculate them, so one may still be lower."]}, "run_times": {"this_property": ["Our DFT code, r²SCAN single point with Bader charges (10 atoms, 576 k-points): 43 s on 4 vCPUs (AMD EPYC)."]}}